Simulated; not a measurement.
{"series": "Loss of OtBu from Ti(OtBu)3Z as a radical, in the gas", "what_changes": "the ligand Z, which stays", "about": "These values are gathered from the members' own records, and the series may have further members that aren't given here. A pair of members is compared in the methods that have both. The methods disagree on it if two put it in opposite orders, each by more than any stated margin, and it's otherwise too close to tell if one is within that margin. Signs are counted likewise. A percentage is null where the mean size is within the margin. Agreement between methods doesn't show that they're right.", "quantities": [{"quantity": "the reaction's enthalpy at 298 K, in kJ/mol", "methods_and_checks": ["Single points, in Gaussian bases, on PBE0-D3(BJ) structures, with shared vibrational and spin–orbit terms. CCSD(T) is in a triple-zeta basis, with MP2's correction to quadruple zeta. A member may never have been made. The check that follows covers only the members that are marked as within it. On 30 measured transition metals' bond enthalpies (nearly all to F, Cl or methyl, and none of them to Zr or Hf), ωB97M-V is off by a mean of 18 kJ/mol (4.8%), and passes the marks that were set beforehand."], "members": [{"member": "TiCp(OtBu)3 (Z = Cp)", "ωB97M-V": 339.2, "PBE0-D3(BJ)": 336.7, "r²SCAN-D4": 358.2, "ωB97M(2)": 365.2}, {"member": "Ti(MeCp)(OtBu)3 (Z = MeCp, methylcyclopentadienyl)", "ωB97M-V": 347.0, "PBE0-D3(BJ)": 342.6, "r²SCAN-D4": 364.4, "ωB97M(2)": 372.6}, {"member": "Ti(C5Me5)(OtBu)3 (Z = C5Me5, pentamethylcyclopentadienyl)", "ωB97M-V": 351.3, "PBE0-D3(BJ)": 343.6, "r²SCAN-D4": 363.8, "ωB97M(2)": 373.9}, {"member": "Ti(OtBu)4 (Z = OtBu, tert-butoxo)", "ωB97M-V": 399.0, "PBE0-D3(BJ)": 396.1, "r²SCAN-D4": 414.1, "ωB97M(2)": 417.2}], "agreement": {"margin": 4.0, "all methods": {"on_each_member's_sign": {"agree": 4, "disagree": 0}, "on_each_pair's_order": {"agree": 5, "disagree": 0, "too_close_to_tell": 1}}, "PBE0-D3(BJ) against ωB97M-V": {"on_each_member's_sign": {"agree": 4, "disagree": 0}, "on_each_pair's_order": {"agree": 5, "disagree": 0, "too_close_to_tell": 1}, "mean_difference": -4.37, "mean_absolute_difference_as_percent_of_the_mean_size": 1.2, "mean_absolute_difference_in_changes_between_members_as_percent_of_their_mean_size": 9.3}, "r²SCAN-D4 against ωB97M-V": {"on_each_member's_sign": {"agree": 4, "disagree": 0}, "on_each_pair's_order": {"agree": 5, "disagree": 0, "too_close_to_tell": 1}, "mean_difference": 16.0, "mean_absolute_difference_as_percent_of_the_mean_size": 4.5, "mean_absolute_difference_in_changes_between_members_as_percent_of_their_mean_size": 11.9}, "ωB97M(2) against ωB97M-V": {"on_each_member's_sign": {"agree": 4, "disagree": 0}, "on_each_pair's_order": {"agree": 5, "disagree": 0, "too_close_to_tell": 1}, "mean_difference": 23.1, "mean_absolute_difference_as_percent_of_the_mean_size": 6.4, "mean_absolute_difference_in_changes_between_members_as_percent_of_their_mean_size": 14.4}}}, {"quantity": "the length of the bond that breaks, in Å", "methods_and_checks": ["Relaxed in PBE0-D3(BJ), in the DFT code. On 33 measured gas-phase bond lengths, PBE0-D3(BJ) is off by a mean of 0.009 Å (0.5%), and passes the marks that were set beforehand."], "members": [{"member": "TiCp(OtBu)3 (Z = Cp)", "PBE0-D3(BJ)": 1.813}, {"member": "Ti(MeCp)(OtBu)3 (Z = MeCp, methylcyclopentadienyl)", "PBE0-D3(BJ)": 1.822}, {"member": "Ti(C5Me5)(OtBu)3 (Z = C5Me5, pentamethylcyclopentadienyl)", "PBE0-D3(BJ)": 1.81}, {"member": "Ti(OtBu)4 (Z = OtBu, tert-butoxo)", "PBE0-D3(BJ)": 1.801}]}]}